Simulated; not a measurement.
{"formula": "Bi3GaS6", "space_group": "Cmc2_1", "property": "point defect", "of": {"defect": "Sn on Bi's site", "site": ["Bi", "8b", 0.1861, 0.3959, 0.0706]}, "method": {"name": "DD-RSH-CAM supercell at one k-point, with the atoms held where r²SCAN+rVV10 left them after a search in PBEsol, and corrected for its size", "program": "VASP 6.6.1, with our DFT code for the band gap and the permittivities, and pydefect 0.10.1 for the correction", "known_error": "Seventeen donors' levels were 0.19 eV from measured ones on average, but the six deeper than 0.1 eV were 0.4 off and the worst 1.7."}, "notes": ["Only the nearest neighbours are listed, so longer bonds may be left out.", "The remaining notes are on the crystal's structure and ground state.", "Without spin–orbit coupling, the gap in r²SCAN+rVV10 of a compound of Pb, Bi or Po can be far wider than the real one, as it is in PbTe and Bi₂Te₃.", "With spin–orbit coupling a gap in r²SCAN+rVV10 is usually too narrow, so it needn't be nearer the real one than the gap without."], "caution": "Some of these results are doubtful; see the notes after them.", "structure": {"cell": {"a": 10.984, "b": 13.597, "c": 6.538}, "sites": [["Bi", "4a", 0, 0.1019, 0], ["Bi", "8b", 0.1861, 0.3959, 0.0706], ["Ga", "4a", 0, 0.3022, 0.6146], ["S", "4a", 0, 0.2798, 0.2744], ["S", "4a", 0, 0.4553, 0.7572], ["S", "8b", 0.1608, 0.028, 0.2877], ["S", "8b", 0.1639, 0.2353, 0.7826]], "relaxed_in": "r²SCAN+rVV10", "starting_structure": "a calculated one from the Alexandria database"}, "values": {"host_band_gap_eV": 2.12, "stable_charges": [1, -1], "transition_levels": [{"charges": "+1/-1", "above_valence_band_eV": 1.13, "below_conduction_band_eV": 0.99}]}, "ground_state": {"method": "r²SCAN+rVV10", "program": "our DFT code", "energy_above_hull_meV_per_atom": 34, "magnetic_order": "none"}, "notes_on_the_results": {"notes": ["Charges from +1 to −1 were calculated, in a supercell of 60 atoms whose images lie 10.9 Å apart. There, at one mean-value k-point, away from Γ, VASP relaxed ten defect structures with PBEsol, and then, with r²SCAN+rVV10, the best at each charge that the defect held. A relaxation stops, often at its first step in the second functional, once it is predicted to gain under 4 meV more in the first or 8 meV in the second, and that gain is counted. One that runs out of steps may have up to 50 meV left. The size correction (after Kumagai and Oba) uses a static permittivity of 40 to 90 by axis. Of two sites it is on the one that is lowest at a charge of −1, by 0.20 eV in PBEsol. Its other charges were started only there, and on another site its levels may differ.", "VASP then ran DD-RSH-CAM on three of the defect's structures and on the perfect cell, with the atoms held. Those are the states that were stable in r²SCAN or might become so, and the hybrid hasn't tested any other charge. The valence-band top is the perfect cell's highest level, moved by r²SCAN's step from its k-point to the true top, and the gap of 2.1 eV is DD-RSH-CAM's by our DFT code. These values leave out spin–orbit coupling, which narrows the ground state's gap by 0.51 eV. DD-RSH-CAM's share of exact exchange falls from 100% at short range to 9% at long range, which is the inverse of the crystal's electronic permittivity, and is half way between at 0.4 Å.", "As the Fermi level rises through the gap, the defect's charge goes from +1 to −1. (+1/−1) lies 1.13 eV above the valence-band top and 0.99 eV below the conduction-band bottom. It takes more than one electron at once (negative U), and there the charge 0 lies 0.18 eV higher.", "Counting from the valence-band top, the study from r²SCAN+rVV10's energies, in HSE06's gap of 2.1 eV, has (+1/−1) at 1.11 eV. That puts (+1/−1) 1.03 eV below HSE06's conduction-band bottom.", "At a charge of −1, it has 7 S at 2.73 to 3.17 Å, where Bi had 7 S at 2.71 to 3.12 Å. At a charge of +1, it has 6 S at 2.54 to 2.72 Å, where Bi had 7 S at 2.71 to 3.12 Å (of which 1 S is now 3.66 Å away), and lies 0.3 Å off the site."]}, "run_times": {"this_property": ["Our DFT code, r²SCAN DFPT permittivity and Born charges with their ground state (20 atoms, 36 k-points, further k-points of its own for the field's response): 52 s on 16 vCPUs (AMD EPYC).", "Our DFT code, RPA@r²SCAN dielectric matrix at one q-point with its ground state (20 atoms, 2 k-points, 2,037 empty bands, 150 eV screening cutoff): 2.1 min on 16 vCPUs (Intel Xeon).", "Our DFT code, DD-RSH-CAM single point (20 atoms, 36 k-points): 2.8 min on 32 vCPUs (Intel Xeon).", "Our DFT code, DD-RSH-CAM's screened stand-in single point with band energies (20 atoms, 36 k-points, bands at 6 k-points): 3.1 min on 32 vCPUs (Intel Xeon).", "Our DFT code, r²SCAN single point, 2 runs (20 atoms): 16 s (24 k-points) and 53 s (90 k-points) on 4 vCPUs (AMD EPYC).", "Our DFT code, r²SCAN single point with band energies, 2 runs (20 atoms, 24 k-points): 20 s (bands at 36 k-points) and 21 s (bands at 50 k-points) on 16 vCPUs (AMD EPYC).", "Our DFT code, r²SCAN single point with band energies (20 atoms, 24 k-points, bands at 7 k-points): 23 s on 4 vCPUs (AMD EPYC).", "Our DFT code, HSE06 single point with band energies (20 atoms, 36 k-points, bands at 6 k-points): 2.6 min on 32 vCPUs (Intel Xeon).", "Our DFT code, r²SCAN single point with band energies (20 atoms, 54 k-points, bands at 4 k-points): 37 s on 4 vCPUs (Intel Xeon).", "Our DFT code, r²SCAN DFPT Γ-point phonons, permittivity and Born charges with their ground state (20 atoms, 36 k-points, further k-points of its own for the field's response): 2.5 min on 16 vCPUs (Intel Xeon).", "Our DFT code, r²SCAN DFPT Γ-point phonons with their ground state (20 atoms, 120 k-points): 8.0 min on 16 vCPUs (Intel Xeon).", "pydefect, finite-size charge corrections, 11 runs: 2 to 3 s each on 4 vCPUs, summing to 23 s.", "Its runs, timed or not, include those on the perfect crystal, and the semilocal search for the defect's structures."]}}